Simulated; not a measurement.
{"property": "hyperfine couplings of a paramagnetic defect, as ESR and ENDOR would see them", "host": "anatase TiO₂", "formula": "TiO2", "defect": "N on a site of O next to Y on a site of Ti", "symbol": "N_O–Y_Ti", "charge": -1, "spin_S": "1/2", "method": "Every coupling is calculated by DFT, and not measured, in the plane-wave PAW program VASP 6.6.1 (a patched build), with the tensors as in Szász, Hornos, Marsman and Gali (Phys. Rev. B 88, 075202). Each is under its method's name: the screened hybrid HSE06; DD-PBE0, an unscreened hybrid with a share of 1/ε∞ = 0.166 of exact exchange (with ε∞ from r²SCAN in our DFT code); the meta-GGA r²SCAN; or the GGA PBEsol. With less exact exchange a trapped carrier tends to spread further. The cell has 162 sites, on r²SCAN's lattice from our DFT code, with the Γ point alone, a cutoff of 400 eV and the PAW files N, O, Ti_sv and Y_sv. The starting structure and the spin came from an earlier search over sites, shapes and spins, in r²SCAN and HSE06 in our DFT code. HSE06 relaxed it at that spin, aiming at forces under 0.05 eV/Å. Each method was then made self-consistent at that one structure and spin, from HSE06's orbitals. The contact term includes VASP's perturbative term for the core's polarisation at N, O and Ti, which VASP finds with a GGA's potential in every method. It leaves out the frozen core's polarisation at Y. The calculation is scalar-relativistic, with no spin–orbit coupling, and so has no g shift and no orbital term. It has no vibrations either. Nuclear spins, moments and abundances are from EasySpin's table, after Stone (IAEA INDC(NDS)-0658 and 0650).", "lab_check": "For nuclei other than transition-metal guests' own, the method passed its check against 73 measured couplings of 45 centres: HSE06's median error in a coupling's size was 7%, with 65 within 30%. DD-PBE0's was 7%, r²SCAN's 10% and PBEsol's 19%. HSE06's median error in 16 measured quadrupole couplings' sizes was 8%, and 58 of 71 centres had the point group of their source's model. Signs weren't checked, and many of the measured values were read from abstracts or from others' tables. Another 8 measured centres have no finished calculation.", "known_error": "In tests in HSE06 on a few centres, the largest coupling of the atom with the most spin changed by up to 7% in a cell twice as large (5 centres, in SiC, AlN, Si₃N₄ and HfO₂), by up to 3% with a higher cutoff and finer grids (9 centres), and by under 1% when relaxed further (10). In the first two of those tests, weaker couplings changed by up to 11% and 6%. All of those were at the Γ point. For five more centres in smaller cells of InGaZnO₄, In₂O₃ and ZnO, three of them at a mean-value point, the higher cutoff and finer grids changed none by over 4%. In narrower gaps the spin reaches further, and the errors are larger: for Se⁺ in Si, in PBEsol, 512 sites on a mesh changed the nearest Si's coupling by about 20%, and a weaker one by over a factor of two. Each PAW file was tested on a few small radicals or free ions, against all-electron X2C in PySCF in the same functional, with the coupling's operator by our own code. Each isotope below has VASP's error in a for the worst test with s-like spin, and for the worst with pure p or d spin, whose a comes from polarisation alone, where there was such a test. Those errors are percentages of the all-electron HSE06 value, and a positive one lies on the side away from zero. With p or d spin, much of r²SCAN's and PBEsol's difference from HSE06 in a is this error in the core's treatment, so b and the atoms' spins compare the functionals more fairly. The field gradients weren't tested in that way. Quadrupole couplings of B, Zn, Ga, Ge and In may be somewhat off. Searching 61 defects again, with three times the random moves, found a lower state at 7 of their 183 stable charges (4%).", "definitions": "Couplings are for H = S·A·I, with the state's whole spin S, and include the sign of the isotope's magnetic moment. The isotropic part a is the contact term. The axial part b is half of the dipolar principal value of largest size, so an axial tensor has a + 2b along its axis and a − b across it. At g = 2, 28.0 MHz splits a line by 1 mT. Vzz is the electric field gradient's principal value of largest size, and η is |Vxx − Vyy|/|Vzz|. In the methods other than HSE06, b and Vzz are from the principal values whose axes lie nearest to HSE06's. An atom's spin is the net spin, in electrons, of all the space that is nearer to it than to any other atom, so a vacancy's is shared among its neighbours. The parts by angular momentum are those within its PAW sphere, which misses much of a diffuse orbital and can take in some of a neighbour's. Places are in Å from the defect's middle. They and the axes are in the Cartesian frame of the primitive cell below. A small v is a vacancy.", "notes": ["In the search this charge was never the lowest, at any Fermi level in the gap, so it would be seen only out of equilibrium, as after light or irradiation."], "structure_in_HSE06": {"in_words": "One N lies 0.37 Å from a 3-fold site of O, with 2 Ti at 1.97 Å and 1 Y at 2.34 Å. One Y lies on a 6-fold site of Ti, with 5 O at 2.12 to 2.24 Å and 1 N at 2.34 Å. Those two atoms are 2.34 Å apart.", "atoms_as_element_x_y_z_spin": ["N 0.00 0.00 -1.17 0.86", "Y 0.00 0.00 1.17 0.01", "Ti 0.00 -1.96 -1.31 -0.02", "Ti 0.00 1.97 -1.30 -0.02", "O 2.04 -0.01 1.75 0.00", "O -2.05 -0.01 1.75 0.00", "O 0.00 2.07 0.62 0.00", "O 0.00 -2.07 0.62 0.00", "O 0.00 0.00 3.41 0.00", "O 1.88 1.87 -1.65 0.04", "O -1.88 1.87 -1.64 0.04"]}, "spin_on_all_atoms_by_element": {"HSE06": {"N": 0.86, "O": 0.17, "Ti": -0.04, "Y": 0.01}, "DD-PBE0": {"N": 0.84, "O": 0.19, "Ti": -0.04, "Y": 0.01}, "r²SCAN": {"N": 0.84, "O": 0.2, "Ti": -0.05, "Y": 0.01}, "PBEsol": {"N": 0.76, "O": 0.26, "Ti": -0.03, "Y": 0.01}}, "isotopes": {"¹⁴N": {"I": "1", "γ/2π_MHz/T": 3.078, "Q_barn": 0.02044, "natural_abundance_percent": 99.632, "tests_on_radicals": {"with s-like spin": {"all_electron_a_in_HSE06_MHz": 127, "VASP's_error_percent": {"HSE06": 2, "r²SCAN": 13, "PBEsol": 5}}, "with pure p spin": {"all_electron_a_in_HSE06_MHz": 26.2, "VASP's_error_percent": {"HSE06": 6, "r²SCAN": 67, "PBEsol": 22}}, "VASP's_error_in_b_in_HSE06_percent": 3}}, "⁸⁹Y": {"I": "1/2", "γ/2π_MHz/T": -2.095, "natural_abundance_percent": 100.0, "tests_on_radicals": {"with pure d spin": "none", "with s-like spin": {"all_electron_a_in_HSE06_MHz": -782, "VASP's_error_percent": {"HSE06": 3, "r²SCAN": 4, "PBEsol": 3}}, "VASP's_error_in_b_in_HSE06_percent": 8}}, "¹⁷O": {"I": "5/2", "γ/2π_MHz/T": -5.774, "Q_barn": -0.0256, "natural_abundance_percent": 0.038, "tests_on_radicals": {"with s-like spin": {"all_electron_a_in_HSE06_MHz": -275, "VASP's_error_percent": {"HSE06": 3, "r²SCAN": 15, "PBEsol": 6}}, "with pure p spin": {"all_electron_a_in_HSE06_MHz": -58.8, "VASP's_error_percent": {"HSE06": 5, "r²SCAN": 69, "PBEsol": 19}}, "VASP's_error_in_b_in_HSE06_percent": 2}}, "⁴⁷Ti": {"I": "5/2", "γ/2π_MHz/T": -2.404, "Q_barn": 0.302, "natural_abundance_percent": 7.44, "tests_on_radicals": {"with pure d spin": {"all_electron_a_in_HSE06_MHz": 54.8, "VASP's_error_percent": {"HSE06": 21, "r²SCAN": -7}}, "with s-like spin": {"all_electron_a_in_HSE06_MHz": -40.1, "VASP's_error_percent": {"HSE06": -18, "r²SCAN": 28, "PBEsol": -20}}, "VASP's_error_in_b_in_HSE06_percent": 6}}}, "about_the_shells": "No symmetry was imposed on the runs. The approximate point group has those of the crystal's operations that keep the nearby atoms within 0.07 Å (0.2 Å in a flexible network, if its bonds match), and the main spins and their couplings within 15%, in HSE06 or on a mesh if one was run. Spins and tensors are averaged over it, since the supercell and its k-point often have less symmetry than the defect. Where they split like nuclei by more than that, the group found is too low. A shell is the nuclei of one element that lie about as far from the defect's middle and whose principal values match within about 5% of the largest, by symmetry or by chance. Its values are their mean, and its place, neighbours and axis are those of one of them. Only the defect's own atoms, those with the most spin and the most strongly coupled are given, and none that lies nearly as close to the defect's image in the next cell. The values are for one frozen structure, whose spin can be gathered on fewer atoms than ESR finds. A real centre that hops or tunnels between like distortions shows their average, and one on another of the host's sites may differ.", "approximate_point_group": "C2v", "shells": [{"nucleus": "¹⁴N", "count": 1, "role": "the defect's own and the one with the most spin in HSE06", "place_Å": "0.00 0.00 -1.17", "neighbours": "2 Ti at 1.97 Å and 1 Y at 2.34 Å", "spin_on_each_atom": {"HSE06": 0.863, "DD-PBE0": 0.841, "r²SCAN": 0.841, "PBEsol": 0.764}, "spin_in_its_sphere_in_HSE06": {"s": 0.018, "p": 0.537}, "isotropic_a_MHz": {"HSE06": 19.3, "DD-PBE0": 16.6, "r²SCAN": 42.5, "PBEsol": 13.6}, "core's_part_of_a_in_HSE06_MHz": -39.0, "axial_b_MHz": {"HSE06": 36.4, "DD-PBE0": 35.8, "r²SCAN": 36.2, "PBEsol": 32.0}, "principal_values_in_HSE06_MHz": [92.1, -18.0, -16.2], "axis_of_b_in_HSE06": "1.00 0.00 0.00", "quadrupole_coupling_eQVzz/h_MHz": {"HSE06": 5.73, "DD-PBE0": 5.69, "r²SCAN": 5.64, "PBEsol": 5.41}, "η_in_HSE06": 0.09}, {"nucleus": "⁸⁹Y", "count": 1, "role": "the defect's own", "place_Å": "0.00 0.00 1.17", "from_the_nearest_atom_with_the_most_spin_Å": 2.34, "neighbours": "5 O at 2.12 to 2.24 Å and 1 N at 2.34 Å", "spin_on_each_atom": {"HSE06": 0.007, "DD-PBE0": 0.008, "r²SCAN": 0.007, "PBEsol": 0.009}, "spin_in_its_sphere_in_HSE06": {"s": -0.001, "p": 0.001, "d": 0.003, "f": 0.002}, "isotropic_a_MHz": {"HSE06": 2.85, "DD-PBE0": 2.49, "r²SCAN": 3.43, "PBEsol": 1.95}, "axial_b_MHz": {"HSE06": -0.77, "DD-PBE0": -0.75, "r²SCAN": -0.76, "PBEsol": -0.69}, "principal_values_in_HSE06_MHz": [3.73, 3.5, 1.31], "axis_of_b_in_HSE06": "1.00 0.00 0.00"}, {"nucleus": "¹⁷O", "count": 4, "place_Å": "-1.88 1.87 -1.64", "from_the_nearest_atom_with_the_most_spin_Å": 2.7, "neighbours": "3 Ti at 1.92 to 1.99 Å", "spin_on_each_atom": {"HSE06": 0.039, "DD-PBE0": 0.042, "r²SCAN": 0.044, "PBEsol": 0.053}, "spin_in_its_sphere_in_HSE06": {"s": 0.002, "p": 0.032}, "isotropic_a_MHz": {"HSE06": -12.6, "DD-PBE0": -11.9, "r²SCAN": -14.9, "PBEsol": -10.5}, "core's_part_of_a_in_HSE06_MHz": 5.31, "axial_b_MHz": {"HSE06": -6.44, "DD-PBE0": -6.87, "r²SCAN": -7.19, "PBEsol": -8.15}, "principal_values_in_HSE06_MHz": [-25.5, -6.22, -6.06], "axis_of_b_in_HSE06": "-0.33 0.92 -0.22", "quadrupole_coupling_eQVzz/h_MHz": {"HSE06": -1.01, "DD-PBE0": -0.92, "r²SCAN": -0.78, "PBEsol": -0.8}, "η_in_HSE06": 0.76}, {"nucleus": "⁴⁷Ti", "count": 2, "place_Å": "0.00 -1.96 -1.31", "from_the_nearest_atom_with_the_most_spin_Å": 1.97, "neighbours": "5 O at 1.92 to 1.99 Å and 1 N at 1.97 Å", "spin_on_each_atom": {"HSE06": -0.022, "DD-PBE0": -0.021, "r²SCAN": -0.025, "PBEsol": -0.019}, "spin_in_its_sphere_in_HSE06": {"s": -0.002, "p": -0.002, "d": -0.025}, "isotropic_a_MHz": {"HSE06": 4.81, "DD-PBE0": 4.46, "r²SCAN": 7.52, "PBEsol": 3.86}, "core's_part_of_a_in_HSE06_MHz": -1.62, "axial_b_MHz": {"HSE06": -0.32, "DD-PBE0": -0.31, "r²SCAN": -0.3, "PBEsol": -0.31}, "principal_values_in_HSE06_MHz": [5.28, 4.97, 4.18], "axis_of_b_in_HSE06": "1.00 0.00 0.00", "quadrupole_coupling_eQVzz/h_MHz": {"HSE06": -9.0, "DD-PBE0": -9.01, "r²SCAN": -8.99, "PBEsol": -8.91}, "η_in_HSE06": 0.81}, {"nucleus": "¹⁷O", "count": 2, "place_Å": "0.00 -3.90 -0.87", "from_the_nearest_atom_with_the_most_spin_Å": 3.91, "neighbours": "3 Ti at 1.84 to 2.01 Å", "spin_on_each_atom": {"HSE06": -0.001, "DD-PBE0": -0.001, "r²SCAN": -0.001, "PBEsol": -0.001}, "isotropic_a_MHz": {"HSE06": 2.24, "DD-PBE0": 2.09, "r²SCAN": 2.36, "PBEsol": 1.91}, "core's_part_of_a_in_HSE06_MHz": -0.07, "axial_b_MHz": {"HSE06": 0.17, "DD-PBE0": 0.16, "r²SCAN": 0.17, "PBEsol": 0.15}, "principal_values_in_HSE06_MHz": [2.57, 2.12, 2.03], "axis_of_b_in_HSE06": "0.00 -0.33 0.94", "quadrupole_coupling_eQVzz/h_MHz": {"HSE06": -0.69, "DD-PBE0": -0.61, "r²SCAN": -0.5, "PBEsol": -0.39}, "η_in_HSE06": 0.59}, {"nucleus": "¹⁷O", "count": 2, "place_Å": "0.00 -2.07 0.62", "from_the_nearest_atom_with_the_most_spin_Å": 2.73, "neighbours": "2 Ti at 1.85 to 1.93 Å and 1 Y at 2.14 Å", "spin_on_each_atom": {"HSE06": 0.004, "DD-PBE0": 0.004, "r²SCAN": 0.004, "PBEsol": 0.005}, "spin_in_its_sphere_in_HSE06": {"p": 0.004}, "isotropic_a_MHz": {"HSE06": -0.36, "DD-PBE0": -0.29, "r²SCAN": -0.46, "PBEsol": -0.11}, "core's_part_of_a_in_HSE06_MHz": 0.64, "axial_b_MHz": {"HSE06": 0.61, "DD-PBE0": 0.64, "r²SCAN": 0.66, "PBEsol": 0.69}, "principal_values_in_HSE06_MHz": [-1.45, 0.87, -0.49], "axis_of_b_in_HSE06": "0.00 0.77 0.64", "quadrupole_coupling_eQVzz/h_MHz": {"HSE06": -0.72, "DD-PBE0": -0.59, "r²SCAN": -0.49, "PBEsol": -0.27}, "η_in_HSE06": 0.89}, {"nucleus": "¹⁷O", "count": 2, "place_Å": "0.00 -2.03 -3.29", "from_the_nearest_atom_with_the_most_spin_Å": 2.93, "neighbours": "3 Ti at 1.92 to 1.98 Å", "spin_on_each_atom": {"HSE06": -0.002, "DD-PBE0": -0.002, "r²SCAN": -0.002, "PBEsol": -0.002}, "spin_in_its_sphere_in_HSE06": {"p": -0.001}, "isotropic_a_MHz": {"HSE06": 0.3, "DD-PBE0": 0.26, "r²SCAN": 0.56, "PBEsol": 0.21}, "core's_part_of_a_in_HSE06_MHz": -0.12, "axial_b_MHz": {"HSE06": -0.37, "DD-PBE0": -0.36, "r²SCAN": -0.34, "PBEsol": -0.33}, "principal_values_in_HSE06_MHz": [0.93, -0.44, 0.4], "axis_of_b_in_HSE06": "0.00 0.46 0.89", "quadrupole_coupling_eQVzz/h_MHz": {"HSE06": -1.76, "DD-PBE0": -1.65, "r²SCAN": -1.51, "PBEsol": -1.35}, "η_in_HSE06": 0.76}], "agreement_between_methods": {"about": "Each is against HSE06. The overlap is 1 − Σ|s − s′|/Σ(|s| + |s′|) over all atoms, and is 1 where their spins are the same. The counts and the mean are over the shells above that have a principal value of 5 MHz or more in HSE06, and the mean is of the changes' sizes, in the principal value whose axis lies nearest to that of HSE06's largest.", "DD-PBE0": {"overlap_of_the_atoms'_spins": 0.98, "shells_with_the_same_sign_of_a": "3 of 3", "same_strongest_shell": true, "mean_change_in_the_largest_principal_value_percent": 4}, "r²SCAN": {"overlap_of_the_atoms'_spins": 0.97, "shells_with_the_same_sign_of_a": "3 of 3", "same_strongest_shell": true, "mean_change_in_the_largest_principal_value_percent": 30}, "PBEsol": {"overlap_of_the_atoms'_spins": 0.91, "shells_with_the_same_sign_of_a": "3 of 3", "same_strongest_shell": true, "mean_change_in_the_largest_principal_value_percent": 13}}, "host_crystal": {"space_group": "I4_1/amd", "primitive_cell_Å": ["-3.7775 0.0000 0.0000", "0.0000 -3.7775 0.0000", "1.8888 1.8888 4.7904"], "supercell_matrix": [[2, -1, 2], [1, -2, -2], [4, 1, 1]], "nearest_image_Å": 12.8}, "run_times": ["a rough start in PBEsol or PBEsol+U, an HSE06 relaxation, and the couplings in HSE06 and then in the three other methods, in VASP (162 atoms): 9,006 s on 16 vCPUs (AMD EPYC)."]}